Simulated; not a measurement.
{"title": "Later ligand exchange, on amorphous SiO₂ with 4.1 OH per nm²: first ZrCl₄ binds at O–H and loses Cl as HCl; then the grafted group loses Cl as HCl to another O–H; and in this step the grafted group loses Cl as HCl to another O–H", "sort": "later ligand exchange", "process": "Steps of this sort occur in a precursor's half-cycle of atomic layer deposition. These molecules and this surface are one of many combinations that were calculated for comparison, and need not be a working process.", "equation": "O–H* + (O)₂ZrCl₂* → (O)₃ZrCl* + HCl", "notation": "A star marks what is bound to the surface. The atoms before a grafted atom count the surface's hydrogens that its ligands have taken, and it may be bonded to more.", "surface": "amorphous SiO₂ with 4.1 OH per nm², carrying the product of O–H* + ZrCl₄ → O–ZrCl₃* + HCl, and then of O–H* + O–ZrCl₃* → (O)₂ZrCl₂* + HCl. Its Zr atom is bonded to two O and one OH of the face's own", "molecules": ["ZrCl₄, zirconium tetrachloride", "HCl, hydrogen chloride"], "series": [{"series": "on several surfaces: first ZrCl₄ binds at X–H and loses Cl as HCl; then the grafted group loses Cl as HCl to another X–H; and in this step the grafted group loses Cl as HCl to another X–H", "what_changes": "the surface", "here": "amorphous SiO₂ with 4.1 OH per nm²"}, {"series": "on amorphous SiO₂ with 4.1 OH per nm²: first MCl₄ binds at O–H and loses Cl as HCl; then the grafted group loses Cl as HCl to another O–H; and in this step the grafted group loses Cl as HCl to another O–H", "what_changes": "the central atom M", "here": "Zr"}, {"series": "on amorphous SiO₂ with 4.1 OH per nm²: first ZrL₄ binds at O–H and loses L as HL; then the grafted group loses L as HL to another O–H; and in this step the grafted group loses L as HL to another O–H", "what_changes": "the ligand L", "here": "Cl"}, {"series": "on amorphous SiO₂ with 4.1 OH per nm²: ZrCl₄ loses one Cl after another, the first as it arrives from the gas", "what_changes": "the number of ligands already lost", "here": 2}], "method": {"slab": "The slab was cut from a glass that the learned potential PET-MAD-S 1.6 quenched from the melt, and that r²SCAN+rVV10 relaxed to zero stress. Its lower part is held, and the cut bonds there are capped with H or OH. That potential chose which silanols to condense, and annealed the top, and r²SCAN+rVV10 then chose among several forms. This is one patch of 1.5 nm² of one glass, whose sites differ from each other and from other patches'. It has strained small rings, and hollows about 5 Å deep. The first exchange was kept to silanols with another Si's within 3.2 Å, so that a second is in reach. For this record DFT relaxed all but the 34 held atoms of the slab's 102 (ZrSi₂₉H₁₀O₆₀Cl₂), in a periodic cell of 12.05 by 12.04 Å at 91° (1.45 nm²) that is 25 Å high.", "dft": "Plane-wave PAW DFT in our DFT code, with a cutoff of 540 eV (around which the plane waves fade out), the Γ point alone, Gaussian smearing of 0.01 eV and a dipole correction. Each gas is one molecule in a box, at the same cutoff. Structures were converged on r²SCAN+rVV10's own forces, to 0.03 eV/Å unless a doubt says otherwise, by our optimiser, in which a learned potential only chooses the next point. Each energy is then a single point with a search for lower electronic states, magnetic ones included. The values in HSE06-D3(BJ), rev-vdW-DF2, RPBE and ωB97M-V are such single points on r²SCAN+rVV10's structures, and not those methods' own minima or saddles. RPBE has no dispersion term, so can put a state that dispersion binds, as it does a large adsorbed molecule, far too high.", "search": "Paths were searched with the potential PET-MAD (PET-MAD-S 1.6, learned from r²SCAN without spin), with D3(BJ) added. From 6 choices of reacting atoms it relaxed 192 poses with the bonds half made, tried to climb from 15 of them to saddles, and drove the bonds from 20 other starts, and found 25 paths, repeats included. The choices were of these sorts: at an OH bonded to one Si and one Zr, with that group's own hydrogen; at an OH bonded to one Si, with that group's own hydrogen. A second learned potential made 130 further searches for saddles. 6 of the lowest paths were then tried in DFT. The record gives one that runs downhill from the gas if there is one, and otherwise the lowest, preferring those without side reactions. Each saddle has a negative curvature in DFT, and was followed down on both sides. A lower path, or another reaction altogether, may exist.", "clusters": "A value “on a cluster” is the slab's in ωB97M-V, plus the named method's less ωB97M-V's on H6Cl2O3SiZr, which is cut from each structure around the reacting atoms, with H on its 5 cut bonds. A gas is its own cluster. Those runs are our DFT code's, all-electron and scalar-relativistic, with the functionals in x2c-TZVPPall with added diffuse functions, and with no counterpoise correction. CCSD(T) is on restricted Hartree–Fock orbitals, with a frozen core and frozen natural orbitals, in x2c-TZVPPall, and MP2 adds the step to x2c-QZVPPall with diffuse functions, without extrapolating. Whatever the cluster leaves out, such as most of a molecule's binding by dispersion, stays the hybrid's. As a test of the cut, the change from r²SCAN+rVV10 to ωB97M-V in the barrier differs by 0.05 eV between cluster and slab, or 5% of that value.", "zero_point_terms": "They are harmonic, from the vibrations of 8 atoms at and around the reacting bonds, with all the others held. Each is for r²SCAN+rVV10's own states, and needn't suit a method whose value is between others.", "warnings": "The optimiser's points go through the program's interface for dynamics, which can warn of a trajectory's energy whenever the search jumps to an unrelated structure. A real change of electronic state at a given structure shows against its single point, and is then listed as a doubt."}, "known_errors": ["This sort of step missed our check against measurements. Against 4 measured apparent activation energies, of silanes with silica's OH and of water with Al–CH₃, with zero-point terms added, r²SCAN+rVV10 was off by 0.27 eV on average (31% of their mean size), and too low in 2. On the same structures the error was 0.26 eV (30%) in HSE06-D3(BJ), 0.28 eV (33%) in rev-vdW-DF2, 0.48 eV (56%) in RPBE. Of 5 differences over 0.3 eV between those cases, r²SCAN+rVV10 had the right sign in 3, and was off by 0.45 eV (55%) on average. One reference was measured in supercritical CO₂, and one is our slope through two measured rates. No barrier of a metal precursor, or on a nitride, was checked. As a rough test of energies, one molecule's ligand exchanges in r²SCAN+rVV10 released this share of a whole cycle's measured heat, which includes the film's condensation: 72% for Al₂O₃.", "In 97 random steps of this kind, searched with one potential, a second search with twice the tries found a path more than 0.1 eV lower, or one with no barrier, in 16, where barriers averaged 0.9 eV. Three slower ones hadn't ended, and neither search can find a mechanism that wasn't among its routes.", "On our structures, mostly of non-metals, VASP's single points repeated 133 of r²SCAN+rVV10's barriers to 0.008 eV on average (1% of their mean size), and 159 reaction energies to 0.012 eV (1%). A finer k-mesh moved such values by under 0.01 eV on average (under 1%), and by 0.17 eV at most.", "Energies are electronic ones, extrapolated to no smearing, with no zero-point, thermal or entropy terms and no spin–orbit coupling. They hold for this slab and coverage, and the slab's size wasn't varied for this case."], "reacting_bonds": {"site_and_mechanism": "at an OH bonded to one Si and one Zr, with that group's own hydrogen", "bonds_to_form": ["H99–Cl102"], "bonds_to_break": ["O98–H99"], "bonds_free_to_break_or_stay": ["Zr100–Cl102"]}, "outcome": "One saddle was found on the path. The path's largest rise is from the surface before the step to the products apart.", "values": [{"quantity": "barrier", "definition": "The energy of the saddle less that of the surface before the step.", "eV": {"r²SCAN+rVV10": 0.97, "CCSD(T) on a cluster": 0.91, "HSE06-D3(BJ)": 0.99, "rev-vdW-DF2": 0.88, "RPBE": 0.87, "ωB97M-V": 0.94}, "agreement": "The slab's 4 methods with dispersion span 0.11 eV, or 11% of r²SCAN+rVV10's value.", "zero_point_term_to_add_eV": {"r²SCAN+rVV10": -0.12}}, {"quantity": "reverse barrier", "definition": "The energy of the saddle less that of the path's end.", "eV": {"r²SCAN+rVV10": 0.28, "CCSD(T) on a cluster": 0.19, "HSE06-D3(BJ)": 0.26, "rev-vdW-DF2": 0.27, "RPBE": 0.19, "ωB97M-V": 0.19}, "agreement": "The slab's 4 methods with dispersion span 0.09 eV, or 32% of r²SCAN+rVV10's value.", "zero_point_term_to_add_eV": {"r²SCAN+rVV10": -0.02}}, {"quantity": "largest rise", "definition": "Each method's own largest rise from one state to a later one, between the reactants and the products, among the states that it calculated. In r²SCAN+rVV10 it's from the surface before the step to the products apart.", "eV": {"r²SCAN+rVV10": 1.32, "CCSD(T) on a cluster": 1.22, "HSE06-D3(BJ)": 1.29, "rev-vdW-DF2": 1.17, "RPBE": 0.87, "ωB97M-V": 1.26}, "agreement": "The slab's 4 methods with dispersion span 0.15 eV, or 11% of r²SCAN+rVV10's value.", "zero_point_term_to_add_eV": {"r²SCAN+rVV10": -0.15}}, {"quantity": "reaction energy", "definition": "The energy of the products apart less that of the surface before the step. It's negative where the step releases energy. The surface after was relaxed from this path's end, and may not be in its lowest form.", "eV": {"r²SCAN+rVV10": 1.32, "CCSD(T) on a cluster": 1.22, "HSE06-D3(BJ)": 1.29, "rev-vdW-DF2": 1.17, "RPBE": 0.87, "ωB97M-V": 1.26}, "agreement": "The slab's 4 methods with dispersion agree on the sign, and span 0.15 eV, or 11% of r²SCAN+rVV10's value. RPBE, without dispersion, has the same sign as r²SCAN+rVV10.", "zero_point_term_to_add_eV": {"r²SCAN+rVV10": -0.15}}, {"quantity": "reaction energy before anything leaves", "definition": "The energy of the path's end less that of the surface before the step.", "eV": {"r²SCAN+rVV10": 0.7, "CCSD(T) on a cluster": 0.71, "HSE06-D3(BJ)": 0.73, "rev-vdW-DF2": 0.62, "RPBE": 0.68, "ωB97M-V": 0.75}, "agreement": "The slab's 4 methods with dispersion agree on the sign, and span 0.13 eV, or 19% of r²SCAN+rVV10's value. RPBE, without dispersion, has the same sign as r²SCAN+rVV10.", "zero_point_term_to_add_eV": {"r²SCAN+rVV10": -0.1}}, {"quantity": "desorption energy of what leaves", "definition": "The energy of the products apart less that of the path's end. It includes the surface's relaxation afterwards, and no barrier to it was searched for.", "eV": {"r²SCAN+rVV10": 0.62, "CCSD(T) on a cluster": 0.51, "HSE06-D3(BJ)": 0.56, "rev-vdW-DF2": 0.56, "RPBE": 0.19, "ωB97M-V": 0.51}, "agreement": "The slab's 4 methods with dispersion agree on the sign, and span 0.11 eV, or 18% of r²SCAN+rVV10's value. RPBE, without dispersion, has the same sign as r²SCAN+rVV10.", "zero_point_term_to_add_eV": {"r²SCAN+rVV10": -0.05}}], "rate_constants": {"about": "log₁₀ of rates in s⁻¹ over one saddle at one site, by harmonic transition-state theory. Each takes its method's energies, and r²SCAN+rVV10's quantum vibrations of the atoms that the zero-point terms cover, with those under 50 cm⁻¹ raised to that. The spread is that of the methods with dispersion. It isn't the whole error, since tunnelling, other paths, anharmonic motion and the other atoms' entropy are left out. None is given where a barrier is too low for the theory, or from a molecule that the method binds by under 3kT. They haven't been checked against measurements, and aren't rates of growth or etching.", "tables": [{"of": "From the surface before the step over the saddle. The products lie above this saddle, so the whole step can be far slower.", "rates": [{"celsius": 100, "log10_per_second": {"r²SCAN+rVV10": 1.4, "CCSD(T) on a cluster": 2.4, "HSE06-D3(BJ)": 1.2, "rev-vdW-DF2": 2.7, "RPBE": 2.9, "ωB97M-V": 2.0}, "spread_in_decades": 1.5}, {"celsius": 200, "log10_per_second": {"r²SCAN+rVV10": 4.0, "CCSD(T) on a cluster": 4.7, "HSE06-D3(BJ)": 3.8, "rev-vdW-DF2": 4.9, "RPBE": 5.1, "ωB97M-V": 4.4}, "spread_in_decades": 1.1}, {"celsius": 300, "log10_per_second": {"r²SCAN+rVV10": 5.6, "CCSD(T) on a cluster": 6.2, "HSE06-D3(BJ)": 5.5, "rev-vdW-DF2": 6.4, "RPBE": 6.6, "ωB97M-V": 6.0}, "spread_in_decades": 0.9}, {"celsius": 400, "log10_per_second": {"r²SCAN+rVV10": 6.8, "CCSD(T) on a cluster": 7.3, "HSE06-D3(BJ)": 6.7, "rev-vdW-DF2": 7.5, "RPBE": 7.6, "ωB97M-V": 7.1}, "spread_in_decades": 0.8}]}, {"of": "Backwards from the path's end over the saddle. The molecule can desorb instead, so this doesn't rank gases by how readily they react.", "rates": [{"celsius": 100, "log10_per_second": {"r²SCAN+rVV10": 9.5, "CCSD(T) on a cluster": 10.7, "HSE06-D3(BJ)": 9.8, "rev-vdW-DF2": 9.7, "RPBE": 10.7, "ωB97M-V": 10.8}, "spread_in_decades": 1.3}, {"celsius": 200, "log10_per_second": {"r²SCAN+rVV10": 10.4, "CCSD(T) on a cluster": 11.3, "HSE06-D3(BJ)": 10.6, "rev-vdW-DF2": 10.5, "RPBE": 11.3, "ωB97M-V": 11.4}, "spread_in_decades": 1.0}, {"celsius": 300, "log10_per_second": {"r²SCAN+rVV10": 11.0, "CCSD(T) on a cluster": 11.7, "HSE06-D3(BJ)": 11.1, "rev-vdW-DF2": 11.1, "RPBE": null, "ωB97M-V": 11.8}, "spread_in_decades": 0.8}, {"celsius": 400, "log10_per_second": {"r²SCAN+rVV10": 11.4, "CCSD(T) on a cluster": 12.0, "HSE06-D3(BJ)": 11.5, "rev-vdW-DF2": 11.5, "RPBE": null, "ωB97M-V": 12.1}, "spread_in_decades": 0.7}]}]}, "notes": ["A separate search over sites and conformers found no product of this equation alone that lies more than 0.05 eV below this path's."], "states": {"about": "All of these are r²SCAN+rVV10's, unless a key names another method. An atom's number is its place in the cell, and a bonded neighbour is any atom within about 1.3 times the sum of the covalent radii, which at a saddle can be a mere contact. Energies count from the surface before the step, with any arriving gas far away. An imaginary wavenumber is from DFT's curvature along a direction that the optimiser's model gave, so its size is a lower limit. Stiff vibrations are the harmonic ones above 1300 cm⁻¹, of the atoms around the reacting bonds alone. A slab's gap and edges are those of the whole thin slab at its k-points, surface states and underside included, so they aren't the material's own. Where a molecule has no bound empty level, its LUMO is a state of its box. The dipole is the whole cell's, and is positive where its positive end is on top.", "in_order": [{"state": "the surface before the step", "is": "a minimum", "energy_eV": 0.0, "lengths_Å": {"H99–Cl102": 2.39, "O98–H99": 0.97, "Zr100–Cl102": 2.48}, "stiff_vibrations_per_cm": [3689], "bonded_neighbours_Å": {"O98": "H99 0.97, Si79 1.68, Zr100 2.44", "H99": "O98 0.97", "Zr100": "O96 1.92, O97 1.95, O98 2.44, Cl101 2.33, Cl102 2.48", "Cl102": "Zr100 2.48"}, "bader_charges_e": {"O98": -1.46, "H99": 0.63, "Zr100": 2.57, "Cl102": -0.69}, "gap_eV": {"r²SCAN+rVV10": 5.58, "HSE06-D3(BJ)": 6.59}, "band_edges_from_the_vacuum_eV": {"r²SCAN+rVV10": {"highest_filled": -8.47, "lowest_empty": -2.89}, "HSE06-D3(BJ)": {"highest_filled": -9.18, "lowest_empty": -2.59}}, "dipole_e_Å": -0.77}, {"state": "the path's start", "is": "a minimum", "energy_eV": 0.0, "lengths_Å": {"H99–Cl102": 2.38, "O98–H99": 0.97, "Zr100–Cl102": 2.48}}, {"state": "the saddle", "is": "a saddle", "energy_eV": 0.97, "lengths_Å": {"H99–Cl102": 1.29, "O98–H99": 2.17, "Zr100–Cl102": 2.92}, "angles_deg": {"O98–H99–Cl102": 118, "Zr100–Cl102–H99": 79}, "imaginary_wavenumber_per_cm": 78, "stiff_vibrations_per_cm": [2820], "bonded_neighbours_Å": {"O98": "Si79 1.62, Zr100 2.05", "H99": "Cl102 1.29", "Zr100": "O96 1.90, O97 1.99, O98 2.05, Cl101 2.36, Cl102 2.92", "Cl102": "H99 1.29, Zr100 2.92"}, "bader_charges_e": {"O98": -1.53, "H99": 0.36, "Zr100": 2.59, "Cl102": -0.33}, "gap_eV": {"r²SCAN+rVV10": 5.32, "HSE06-D3(BJ)": 6.46}, "dipole_e_Å": -0.48}, {"state": "the path's end", "is": "a minimum", "energy_eV": 0.7, "lengths_Å": {"H99–Cl102": 1.38, "O98–H99": 3.7, "Zr100–Cl102": 2.75}, "stiff_vibrations_per_cm": [1754], "bonded_neighbours_Å": {"O98": "Si79 1.62, Zr100 2.02", "H99": "Cl102 1.38", "Zr100": "O96 1.91, O98 2.02, O97 2.02, Cl101 2.36, Cl102 2.75", "Cl102": "H99 1.38, Zr100 2.75"}, "bader_charges_e": {"O98": -1.51, "H99": 0.48, "Zr100": 2.6, "Cl102": -0.51}, "gap_eV": {"r²SCAN+rVV10": 5.39, "HSE06-D3(BJ)": 6.46}, "dipole_e_Å": -0.74}, {"state": "the surface after the step", "is": "a minimum", "bonded_neighbours_Å": {"O98": "Si79 1.63, Zr100 1.99", "Zr100": "O96 1.90, O97 1.98, O98 1.99, Cl101 2.35"}, "bader_charges_e": {"O98": -1.5, "Zr100": 2.6}, "gap_eV": {"r²SCAN+rVV10": 5.29, "HSE06-D3(BJ)": 6.5}, "band_edges_from_the_vacuum_eV": {"r²SCAN+rVV10": {"highest_filled": -8.2, "lowest_empty": -2.91}, "HSE06-D3(BJ)": {"highest_filled": -9.09, "lowest_empty": -2.59}}, "dipole_e_Å": -0.57}, {"state": "the leaving gas", "is": "a molecule of HCl", "lengths_Å": {"H99–Cl102": 1.28}, "stiff_vibrations_per_cm": [2971], "bonded_neighbours_Å": {"H99": "Cl102 1.28", "Cl102": "H99 1.28"}, "bader_charges_e": {"H99": 0.29, "Cl102": -0.29}, "homo_lumo_gap_eV": {"r²SCAN+rVV10": 7.77, "HSE06-D3(BJ)": 8.29}}]}, "structures": {"about": "Positions in Å of the reacting groups and the atoms that hold them, with the vacuum along +z. The slab is periodic in its plane, so two bonded atoms may be printed a cell apart. The minima and saddles are r²SCAN+rVV10's.", "the path's start": "Si79 11.13 6.68 14.83; O96 8.22 5.35 15.64; O97 8.04 2.63 16.15; O98 10.92 5.43 15.93; H99 11.70 4.97 16.26; Zr100 9.07 4.13 16.85; Cl101 8.20 4.75 18.93; Cl102 11.18 3.03 17.55", "the saddle": "Si79 11.12 6.55 14.84; O96 8.12 5.42 15.71; O97 8.32 2.66 16.00; O98 10.91 5.25 15.79; H99 12.25 3.94 16.87; Zr100 9.32 4.26 16.62; Cl101 8.79 4.72 18.87; Cl102 11.76 3.20 17.81", "the path's end": "Si79 11.11 6.57 14.84; O96 8.10 5.41 15.70; O97 8.34 2.67 16.01; O98 10.89 5.28 15.80; H99 11.27 1.71 16.68; Zr100 9.34 4.30 16.65; Cl101 8.96 4.97 18.88; Cl102 11.29 2.66 17.69"}, "run_times": ["search for the lowest product with the learned potential PET-MAD and D3(BJ), 3 runs (102 to 106 atoms): 385 to 929 s each on 16 vCPUs (AMD EPYC).", "first guesses at the step's saddles with the learned potential PET-MAD and D3(BJ), 3 runs (102 to 106 atoms): 429 to 887 s each on 16 vCPUs (AMD EPYC, Intel Xeon).", "relaxations with a learned potential, and not DFT, 3 runs (100 to 104 atoms): 20 to 44 s each on one shared H100.", "checks of the proposed structures with the learned potential PET-MAD and D3(BJ), 4 runs (102 to 106 atoms): 32 to 125 s each on 8 vCPUs (AMD EPYC, Intel Xeon).", "r²SCAN+rVV10 relaxation in our DFT code, with the learned potential PET-MAD choosing the steps, 16 runs (100 to 104 atoms): 39 to 143 s each on 16 vCPUs (AMD EPYC, AMD EPYC 9755, Intel Xeon).", "r²SCAN+rVV10 single point in our DFT code, with a search for lower electronic states, 20 runs (100 to 104 atoms): 40 to 200 s each on 16 vCPUs (AMD EPYC, Intel Xeon).", "r²SCAN+rVV10 relaxation of a molecule in our DFT code, with the learned potential PET-MAD choosing the steps, 2 runs (2 to 5 atoms): 16 to 30 s each on 8 vCPUs (AMD EPYC, Intel Xeon).", "r²SCAN+rVV10 single point of a molecule in our DFT code, with a search for lower electronic states, 2 runs (2 to 5 atoms): 25 to 32 s each on 8 vCPUs (AMD EPYC, Intel Xeon).", "search for the step's paths with the learned potential PET-MAD and D3(BJ) (102 atoms): 3,000 s on 16 vCPUs (Intel Xeon).", "searches for saddles and their ends with a learned potential, and not DFT, 3 runs (102 atoms): 22 to 98 s each on one shared H100.", "turning groups about their bonds, with no energies: 2 s on 4 vCPUs (AMD EPYC).", "r²SCAN+rVV10 search for saddles and their ends in our DFT code, with the learned potential PET-MAD choosing the steps (102 atoms): 962 s on 16 vCPUs (AMD EPYC).", "rev-vdW-DF2 single point of a molecule in our DFT code, with a search for lower electronic states (2 atoms): 17 s on 8 vCPUs (Intel Xeon).", "RPBE single point of a molecule in our DFT code, with a search for lower electronic states (2 atoms): 10 s on 8 vCPUs (Intel Xeon).", "HSE06-D3(BJ) single point of a molecule in our DFT code, with a search for lower electronic states (2 atoms): 15 s on 8 vCPUs (Intel Xeon).", "ωB97M-V single point of a molecule in our DFT code, with a search for lower electronic states (2 atoms): 26 s on 8 vCPUs (AMD EPYC).", "rev-vdW-DF2 single point in our DFT code, with a search for lower electronic states (102 atoms): 37 s on 16 vCPUs (AMD EPYC).", "RPBE single point in our DFT code, with a search for lower electronic states (102 atoms): 65 s on 16 vCPUs (Intel Xeon).", "HSE06-D3(BJ) single point in our DFT code, with a search for lower electronic states (102 atoms): 197 s on 16 vCPUs (Intel Xeon).", "ωB97M-V single point in our DFT code, with a search for lower electronic states (102 atoms): 465 s on 16 vCPUs (AMD EPYC).", "rev-vdW-DF2 single points on 3 structures in our DFT code, with a search for lower electronic states (102 atoms): 109 s on 16 vCPUs (AMD EPYC).", "RPBE single points on 3 structures in our DFT code, with a search for lower electronic states (102 atoms): 236 s on 16 vCPUs (Intel Xeon).", "HSE06-D3(BJ) single points on 3 structures in our DFT code, with a search for lower electronic states (102 atoms): 1,116 s on 16 vCPUs (Intel Xeon).", "ωB97M-V single points on 3 structures in our DFT code, with a search for lower electronic states (102 atoms): 1,808 s on 16 vCPUs (AMD EPYC).", "r²SCAN+rVV10 force constants by finite differences in our DFT code, 4 runs (100 to 102 atoms): 580 to 701 s each on 16 vCPUs (Intel Xeon).", "r²SCAN+rVV10 force constants by finite differences in our DFT code (2 atoms): 22 s on 8 vCPUs (AMD EPYC).", "single points of a molecule or a capped cluster in HSE06-D3(BJ), ωB97M-V, r²SCAN+rVV10, in a triple-zeta basis, in our DFT code, 5 runs (2 to 13 atoms): 3 to 11 s each on 8 vCPUs (AMD EPYC).", "CCSD(T) of a molecule or a capped cluster in a triple-zeta basis, with MP2 in a quadruple-zeta one, in our DFT code, 4 runs (11 to 13 atoms): 53 to 151 s each on 16 vCPUs (AMD EPYC, Intel Xeon).", "CCSD(T) of a molecule or a capped cluster in a triple-zeta basis, with MP2 in a quadruple-zeta one, in our DFT code (2 atoms): 3 s on 8 vCPUs (AMD EPYC)."]}